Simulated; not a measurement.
{"formula": "LaYCo2", "space_group": "Pmc2_1", "property": "altermagnetism and spin splitting", "method": {"name": "r²SCAN", "program": "The DFT code and BoltzTraP2 26.3.1", "known_error": "Its classing of a given order agreed with a second analysis for all 137 antiferromagnets in our tests, and r²SCAN overstated the largest splitting by 40% in the one metal that we set against photoemission (Yang et al., arXiv:2405.12575)."}, "notes": ["These values belong to the calculated collinear order, which may well not be the real one, and another order would have others.", "The remaining notes are on the crystal's structure and ground state.", "r²SCAN puts the magnetic metals Cr, Fe and Co too low in energy beside many of their compounds, so one that has been made can seem unstable, most of all where that element is among its competing phases.", "r²SCAN can give a metal moments that are too large, or that the real one lacks, and can choose the wrong order."], "values": {"is_altermagnet": true, "largest_spin_moment_within_a_sphere_μB": 1.56, "wave_type": "d", "mean_splitting_in_the_top_1_eV_of_filled_states_eV": 0.045, "mean_splitting_in_the_bottom_1_eV_of_empty_states_eV": 0.035, "largest_splitting_in_those_filled_states_eV": 0.384, "largest_spin_polarisation_of_a_current_percent": 21, "is_clearly_below_other_sorts_of_order": null, "best_other_order_less_best_altermagnet_meV_per_magnetic_atom": 6.9}, "structure": {"cell": {"a": 3.951, "b": 6.046, "c": 7.731}, "sites": [["La", "2a", 0, 0.1119, 0], ["Y", "2b", 0.5, 0.3868, 0.3657], ["Co", "2a", 0, 0.3583, 0.6575], ["Co", "2b", 0.5, 0.1922, 0.7027]], "relaxed_in": "r²SCAN", "starting_structure": "a calculated one from the Alexandria database"}, "ground_state": {"method": "r²SCAN", "program": "dft", "energy_above_hull_meV_per_atom": 96, "magnetic_order": "antiferromagnetic"}, "notes_on_the_results": {"notes": ["In the calculated order, spins are parallel out to 3.95 Å, and opposed in all of the Co1–Co1 pairs at 4.23 Å and in all of the Co2–Co2 pairs at 4.51 Å. An element's sites are numbered as they come in the structure. The real crystal's pattern can be another.", "It is an altermagnet, of d-wave type. No translation or inversion takes one spin's atoms to the other's, but a twofold screw rotation does. So the two spins' bands are split, with a sign that changes across two surfaces through Γ. Of the orders that were searched, the best that isn't an altermagnet lies 6.9 meV per Co higher. That compares the best order of each sort on the structure and k-points of the search's rougher runs, and so leaves out what each gains by relaxing. An order that alternates from cell to cell is no altermagnet. For each of the 7 distinct ways to double the cell, the one that is most like this order was also run, with no atom moved from this order's own relaxed structure. The lowest of those, which alternates across the (011) planes, lies 12 meV per Co higher. The energy that is given for the best other order counts the lowest of the doubled cells too.", "The splittings leave out spin–orbit coupling, and are between each band and the same band of the other spin at its k-point. A mean splitting is over a mesh of 1,009 k-points that is skewed to keep off the planes where symmetry allows no splitting. The largest splitting found in the top 1 eV of the filled states is 0.38 eV, between −0.64 and −0.25 eV from the Fermi level, at a point near k = (0.26, 0.25, 0.32). Bands are paired in order of energy, which understates a splitting where they cross. By BoltzTraP2, at 300 K and with one relaxation time for both spins, a current is polarised by up to 21%, one way along [0 1 1] and the other way along [0 1 −1]. Here k is in the reciprocal axes of the conventional cell."]}, "run_times": {"this_property": ["r²SCAN single point with band energies (8 atoms, 480 k-points, bands at 504 k-points, spin-polarised): 2.5 min on 16 vCPUs (Intel Xeon).", "BoltzTraP2, band interpolation and Boltzmann transport for one spin (8 atoms, 6 bands, 320 irreducible k-points): 2 s on 16 vCPUs (Intel Xeon).", "r²SCAN single point, 8 runs (spin-polarised): from 26 s to 3.6 min (both of those: 16 atoms, 128 k-points) on 16 vCPUs, summing to 12 min.", "Together these used 3.8 vCPU-hours."]}}